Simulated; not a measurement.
{"formula": "Y4ScS5", "space_group": "I4/mmm", "property": "relaxed structure and formation energy", "method": {"name": "r²SCAN", "program": "dft", "known_error": "On compounds other than oxides and halides in our tests, it missed measured formation enthalpies by 0.06 eV per atom and volumes by 1.6% on average. Its competing phases and elements may have used any of our builds. Put on one zero, their energies agreed within 0.13 meV per atom in nine of ten, but about one magnetic run in fifty ended in another state."}, "notes": ["A learned potential took the relaxation's first steps, and DFT finished it. No distortion of lower symmetry was looked for, except any that an order of spins or orbitals brings, so the crystal may be unstable against one.", "The hull is built from a list of measured and predicted phases of these elements, in the same method. Most of those were relaxed by a learned potential and then loosely by DFT, which in a few left the potential's cell as it was.", "In our tests the cohesive energies of 22 transition metals missed by 0.4 eV per atom on average, and a compound carries its elements' errors in proportion.", "The states at the Fermi level are averaged over about 0.1 eV.", "A label such as Y1 counts that element's sites, in the structure's order.", "The formation energy is relative to hcp Y (ferromagnetic in r²SCAN, unlike the real metal; the moments lower that metal by about 40 meV per Y atom), hcp Sc (ferromagnetic in r²SCAN, unlike the real metal; the moments lower that metal by about 40 meV per Sc atom) and orthorhombic S₈.", "Our list of phases has no other structure of this formula, so none was compared."], "values": {"formation_energy_eV_per_atom": -2.214, "energy_above_hull_meV_per_atom": 22, "cohesive_energy_eV_per_atom": 5.74, "band_gap_eV": 0.0, "states_at_fermi_level_per_eV_per_atom": 0.48, "unenhanced_sommerfeld_coefficient_mJ_per_K2_per_mol_of_atoms": 1.13, "density_g_per_cm3": 4.54, "volume_Å3_per_atom": 20.49, "magnetic_order": "none", "dimensions_of_bonding": 3, "is_polar": false, "nearest_neighbours_Å": {"Sc–S": 2.64, "Y–S": 2.7}, "neighbours": {"Y1": "6 S (4 at 2.74, 1 at 2.77 and 1 at 2.78 Å) [YS₆ octahedron]", "Y2": "6 S (1 at 2.70, 4 at 2.74 and 1 at 2.76 Å) [YS₆ octahedron]", "Sc": "6 S (2 at 2.64 and 4 at 2.74 Å) [ScS₆ octahedron]", "S1": "2 Y at 2.70 Å and 4 Sc at 2.74 Å", "S2": "1 Sc at 2.64 Å and 5 Y (4 at 2.74 and 1 at 2.78 Å)", "S3": "6 Y (4 at 2.74, 1 at 2.76 and 1 at 2.77 Å)"}, "shortest_distances_of_other_pairs_Å": {"Y–Sc": 3.85, "Y–Y": 3.86, "Sc–Sc": 3.87}, "lowest_mixture_of_other_formulas": [{"formula": "YS", "space_group": "Fm-3m", "share_of_atoms": 0.8, "formation_energy_eV_per_atom": -2.264, "structure_is_from": "the Materials Project"}, {"formula": "ScS", "space_group": "P6_3/mmc", "share_of_atoms": 0.2, "formation_energy_eV_per_atom": -2.123, "structure_is_by_analogy": true}], "energy_above_that_mixture_meV_per_atom": 22}, "structure": {"cell": {"a": 3.874, "c": 27.309}, "sites": [["Y", "4e", 0, 0, 0.1985], ["Y", "4e", 0, 0, 0.401], ["Sc", "2a", 0, 0, 0], ["S", "2b", 0, 0, 0.5], ["S", "4e", 0, 0, 0.0966], ["S", "4e", 0, 0, 0.2999]], "relaxed_in": "r²SCAN", "before_relaxation": {"source": "a calculated one from the Alexandria database", "space_group": "I4/mmm", "cell": {"a": 3.88, "c": 27.435}, "sites": [["Y", "4e", 0, 0, 0.1971], ["Y", "4e", 0, 0, 0.4003], ["Sc", "2a", 0, 0, 0], ["S", "2b", 0, 0, 0.5], ["S", "4e", 0, 0, 0.0959], ["S", "4e", 0, 0, 0.299]]}}, "notes_on_the_results": {"notes": ["Through its 6 S, Y1 shares edges with 12 Y, and corners with 5 Y (Y–S–Y 178 to 180°) and 1 Sc. Through its 6 S, Y2 shares edges with 8 Y and 4 Sc, and corners with 6 Y (Y–S–Y 177 to 180°). Through its 6 S, Sc shares edges with 8 Y and 4 Sc, and corners with 2 Y and 4 Sc (Sc–S–Sc 180°).", "The relaxed crystal is itself among the listed phases, one from Alexandria.", "No lower state came from starting with parallel or opposed spins."]}, "run_times": {"relaxation_and_ground_state": ["The learned potential PET-MAD, first guess at the structure, which DFT may not use (10 atoms): 12 s on 4 vCPUs (AMD EPYC).", "r²SCAN single point, 7 runs (10 atoms): from 4 s (200 k-points, light settings) to 12 s (484 k-points) on 4 vCPUs (AMD EPYC), summing to 60 s.", "r²SCAN single point, 3 runs (20 atoms, 100 k-points, spin-polarised, light settings): 10 to 16 s each on 16 vCPUs (AMD EPYC), summing to 41 s.", "r²SCAN relaxation (10 atoms, 200 k-points, 4 steps): 7 s on 16 vCPUs (AMD EPYC).", "r²SCAN single point with band energies (10 atoms, 200 k-points, bands at 119 k-points): 7 s on 16 vCPUs (AMD EPYC).", "Together these used 19 vCPU-minutes."]}}